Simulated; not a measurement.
{"formula": "ZnBr2", "space_group": "I4_1/acd", "property": "point defect", "of": {"defect": "Al on Zn's site"}, "method": {"name": "HSE06 supercell at one k-point, with the atoms held where r²SCAN+rVV10 left them after a search in PBEsol, and corrected for its size", "program": "VASP 6.6.1, with our DFT code for the band gap and the permittivities, and pydefect 0.10.1 for the correction"}, "notes": ["Charges from +1 to −1 were calculated, in a supercell of 48 atoms whose images lie 11.2 Å apart. There, at one mean-value k-point, away from Γ, VASP relaxed twelve defect structures with PBEsol, and then, with r²SCAN+rVV10, the best at each charge that the defect held. A relaxation stops, often at its first step in the second functional, once it is predicted to gain under 4 meV more in the first or 8 meV in the second, and that gain is counted. One that runs out of steps may have up to 50 meV left. The size correction (after Kumagai and Oba) uses a static permittivity of 4.9 to 5.4 by axis.", "Only the nearest neighbours are listed, so longer bonds may be left out.", "The remaining notes are on the crystal's structure and ground state.", "The gap of a halide in r²SCAN+rVV10 is typically 25 to 35% too narrow, by our tests."], "caution": "Some of these results are doubtful; see the notes after them.", "values": {"host_band_gap_eV": 4.51, "stable_charges": [1, -1], "transition_levels": [{"charges": "+1/-1", "above_valence_band_eV": 3.69, "below_conduction_band_eV": 0.83}]}, "structure": {"origin_choice": 2, "cell": {"a": 11.204, "c": 21.837}, "sites": [["Zn", "32g", 0.1159, 0.1244, 0.3128], ["Br", "16d", 0, 0.25, 0.0042], ["Br", "16e", 0.2429, 0, 0.25], ["Br", "32g", 0.0082, -0.0015, 0.8755]], "relaxed_in": "r²SCAN+rVV10", "starting_structure": "a measured one from the Crystallography Open Database"}, "ground_state": {"method": "r²SCAN+rVV10", "program": "our DFT code", "energy_above_hull_meV_per_atom": 0, "magnetic_order": "none"}, "notes_on_the_results": {"notes": ["VASP then ran HSE06 on three of the defect's structures and on the perfect cell, with the atoms held. Those are the states that were stable in r²SCAN or might become so, and the hybrid hasn't tested any other charge. The valence-band top is the perfect cell's highest level, moved by r²SCAN's step from its k-point to the true top, and the gap of 4.5 eV is HSE06's by our DFT code.", "As the Fermi level rises through the gap, the defect's charge goes from +1 to −1. (+1/−1) lies 3.69 eV above the valence-band top and 0.83 eV below the conduction-band bottom. It takes more than one electron at once (negative U), and there the charge 0 lies 0.64 eV higher.", "Counting from the valence-band top, the study from r²SCAN+rVV10's energies, in the same gap, has (+1/−1) at 3.60 eV.", "At a charge of +1, it has 4 Br at 2.32 Å, where Zn had 4 Br at 2.41 Å. At a charge of −1, it has 1 Zn at 2.42 Å and 3 Br at 2.44 to 2.47 Å, where Zn had 4 Br at 2.41 Å (of which 1 Br is now 4.11 Å away), and lies 1.7 Å off the site, and one Zn atom has moved 0.8 Å towards the defect's site.", "HSE06 often makes so wide a gap too narrow, by a few tenths of an eV or, in the widest, by over 2 eV, so levels may lie further from one edge or both than is given, and one just inside the true gap may be missed.", "Another form of this crystal is 1 meV per atom lower, so this one may be unstable to a distortion that this supercell can't hold."], "on_the_method": {"known_error": "Twenty donors' levels were 0.13 eV from measured ones on average, but the eight deeper than 0.1 eV were 0.3 off and the worst 1.2."}}, "run_times": {"this_property": ["Our DFT code, r²SCAN single point (48 atoms, 2×2×2 k-mesh): 24 s on 4 vCPUs (AMD EPYC).", "Our DFT code, r²SCAN single point (48 atoms, 32 k-points): 14 s on 16 vCPUs (AMD EPYC).", "Our DFT code, r²SCAN single point with band energies, 3 runs (48 atoms): from 7 s (2×2×2 k-mesh, bands at 3 k-points) to 24 s (2×2×2 k-mesh, bands at 20 k-points) on 16 vCPUs (AMD EPYC), summing to 40 s.", "Our DFT code, HSE06 single point (48 atoms, 9 k-points): 2.9 min on 32 vCPUs (Intel Xeon).", "Our DFT code, r²SCAN DFPT Γ-point phonons, permittivity and Born charges with their ground state (48 atoms, 2×2×2 k-mesh, further k-points of its own for the field's response): 82 s on 16 vCPUs (AMD EPYC).", "pydefect, finite-size charge corrections, 20 runs: 2 to 4 s each on 4 vCPUs, summing to 44 s.", "Its runs, timed or not, include those on the perfect crystal, and the semilocal search for the defect's structures."]}}